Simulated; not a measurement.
{"formula": "Mg2CrV3S8", "space_group": "R-3m", "property": "magnetic ordering temperature, exchange couplings and magnons", "method": {"name": "r²SCAN fit to collinear orders' energies, with a classical Monte Carlo", "program": "The DFT code and UppASD 6.0.2", "known_error": "On insulators in our tests, it came within a quarter of the measured ordering temperature for 8 of 17, and was mostly too high."}, "notes": ["The couplings are from the energies of collinear orders, with the relaxed crystal held. 21 runs were made, in cells of up to 28 atoms. The k-meshes have 32 to 64 points.", "The Curie–Weiss temperature is much rougher than an ordering temperature, and can have the wrong sign where couplings compete.", "A coupling's neighbours are the number of such pairs that an atom of its first site has, on average.", "For Cr, Mn, Fe and Ni, r²SCAN's couplings are about 1.2 to 2.2 times too strong (judging by Alaei et al., arXiv:2504.15764). Classical spins order too low, which partly hides that in the temperature.", "The remaining notes are on the crystal's structure and ground state.", "r²SCAN can choose the wrong magnetic order, or give one to a crystal that really has none."], "caution": "The crystal's structure or ground state is in some doubt; see the notes after the results.", "structure": {"cell": {"a": 7.176, "c": 18.021}, "sites": [["Mg", "6c", 0, 0, 0.3744], ["Cr", "3a", 0, 0, 0], ["V", "9d", 0.5, 0, 0.5], ["S", "6c", 0, 0, 0.2389], ["S", "18h", 0.1503, 0.8497, 0.0855]], "relaxed_in": "r²SCAN", "starting_structure": "a calculated one from the Alexandria database"}, "values": {"curie_temperature_K": 101, "mean_field_temperature_K": 174, "curie_weiss_temperature_K": 169, "model_keeps_the_order": true, "magnon_bandwidth_meV": 64, "spin_wave_stiffness_meV_Å2": 57, "exchange_stiffness_pJ_per_m": 0.76, "mean_spins_with_what_they_induce_μB": {"Cr": 3.0, "V": 2.0}, "chief_couplings": [{"pair": "V–V", "distance_Å": 3.59, "neighbours": 4, "J_meV": 6.8}, {"pair": "V–V", "distance_Å": 6.21, "neighbours": 4, "J_meV": 0.45}, {"pair": "V–V", "distance_Å": 6.35, "neighbours": 4, "J_meV": 0.36}, {"pair": "V–V", "distance_Å": 7.18, "neighbours": 2, "J_meV": -1.0}, {"pair": "V–V", "distance_Å": 7.3, "neighbours": 2, "J_meV": -2.6}, {"pair": "Cr–V", "distance_Å": 3.65, "neighbours": 6, "J_meV": 9.5}, {"pair": "Cr–Cr", "distance_Å": 7.3, "neighbours": 6, "J_meV": -0.8}]}, "ground_state": {"method": "r²SCAN", "program": "dft", "energy_above_hull_meV_per_atom": 42, "magnetic_order": "ferromagnetic"}, "notes_on_the_results": {"notes": ["They are fitted to E = −Σ J e·e over pairs of unit vectors, so a positive J favours parallel spins. There are 11 couplings, out to 7.3 Å, which take in those of longer bonds. Of the couplings, 4 are too small to tell from none, and taken as none. The fit misses the energies by 0.25 meV per spin, where those energies span 34 meV per spin.", "All of one atom's couplings add up to: Cr +52.5, V +42.0 meV.", "In the model this order is stable against every small turn, so no spiral, canting or other order lies lower.", "The magnons are from linear spin-wave theory without anisotropy. Their stiffness is the geometric mean of three principal values that run from 50 to 60 meV Å².", "With the same couplings, quantum spins that all had one S would have mean-field and Curie–Weiss temperatures (S + 1)/S times as large as these classical ones. But the model's moments differ in size, and if the real spins do too, no such factor holds.", "The remaining notes are on the crystal's structure and ground state.", "The crystal's relaxation began in space group R3m with 14 atoms in the primitive cell, and ended within 0.03 Å of the higher symmetry of space group R-3m.", "Calculated moments can open a gap as narrow as this crystal's in one that is really a metal, as r²SCAN's do in TaSe₂, though a real gap may also be wider."]}, "run_times": {"this_property": ["r²SCAN single point, 7 runs (spin-polarised): from 28 s to 51 s (both of those: 14 atoms, 4×4×4 k-mesh) on 4 vCPUs (AMD EPYC), summing to 4.6 min.", "r²SCAN single point, 14 runs (28 atoms, spin-polarised): from 17 s to 93 s (both of those: 32 k-points) on 16 vCPUs, summing to 11 min.", "UppASD, classical Heisenberg Monte Carlo temperature scan with the model's ground state and spin waves (4 spins and 33 couplings per cell, supercells of some thousands of spins): 24 s on 16 vCPUs (AMD EPYC).", "Together these used 3.3 vCPU-hours."]}}